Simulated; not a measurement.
{"material": "amorphous SiO₂/largely crystalline HfO₂ with an oxide layer of 50% Ce and 50% Y", "family": "dipole layers between amorphous silica and largely crystalline hafnia", "design": {"dopant": "Y", "codopant": "Ce", "share": 50}, "added_cations_1e14_per_cm2": {"Ce": 3.63, "Y": 3.63}, "method": "Learned potentials made this structure. NEP89 quenched the two films, and PET-MAD relaxed them, and then, with every mass set to 25 u, melted the middle of the stack at 5000 K, held it at 3200 K for 4.5 ps, cooled it to 1400 K in 9 ps and then to 100 K, and relaxed it. r²SCAN at 500 eV (PAW, Γ point, dipole correction) then relaxed it for up to 12 steps, towards 0.12 eV/Å. Atoms tagged 0 stayed where the potentials put them, and those tagged 2 moved as one body. The undoped stacks' and crystalline oxides' values were calculated beforehand in the DFT code, with the same PAW files. A threshold shift is the vacuum step of a blank, which is the same stack with a layer of HfO₂, less this stack's.", "check_against_measurements": "This method missed its check: for six elements, differences between mean shifts were 0.32 V off, where 0.25 was allowed and predicting no change gives 0.44. That supports a large change's direction, and not its size. The other quantities are unchecked. No measured shift was compared for Ce. Measured with Y alone, in other stacks: −0.14 V for 0.1 nm of its oxide, and −0.22 V for 0.7 nm (Zheng et al., IEEE Transactions on Electron Devices, 2022).", "limits": "There is no silicon channel, gate metal or fixed charge, and the layer was put at the interface by hand. The potentials have no explicit long-range electrostatics. PET-MAD's energies favour large dipoles more than r²SCAN's do, so it probably exaggerates differences between layers. The slab's free faces can set its gap. The melt's height is fixed by an assumed volume for each oxide, which the added thickness mostly repeats.", "note": "This is one small glass. Its step scatters from glass to glass by 0.6 to 1.2 V, depending on the layer, so only the mean of many is a prediction. A state's shares are as the DFT code divides it among the atoms, and another division would give other shares.", "zero_of_the_shifts": "The blank only adds HfO₂ to HfO₂, which should shift nothing, yet its vacuum step lies 0.26 ± 0.05 V from that of the stack with no layer, for an unknown cause. So the zero of these shifts is unsure by about that much, and those from the blank were mostly more negative than the measured ones.", "threshold_shift_of_all_cells_V": {"mean": -0.413, "standard_error": 0.062, "cells": 125, "mean_from_the_stack_with_no_layer": -0.145}, "r2SCAN": {"vacuum_step_hafnia_less_silica_eV": -0.3, "slab_gap_eV": 1.364, "highest_filled_state_shares": {"O": 0.94, "Si": 0.0, "Hf": 0.05, "Ce": 0.01, "Y": 0.0}, "lowest_empty_state_shares": {"O": 0.06, "Si": 0.0, "Hf": 0.0, "Ce": 0.94, "Y": 0.0}, "threshold_shift_V": -0.154, "largest_force_left_eV_per_angstrom": 0.088, "dopants": {"Ce": {"effective_coordination_number": 5.56, "oxygen_bond_angstrom": 2.255, "share_of_its_oxygens_on_Si": 0.58, "share_of_its_oxygens_on_Hf": 0.62}, "Y": {"effective_coordination_number": 5.26, "oxygen_bond_angstrom": 2.266, "share_of_its_oxygens_on_Si": 0.62, "share_of_its_oxygens_on_Hf": 0.44}}, "Si_O_Si_bridges": 35, "oxygens_on_one_Si": 26, "O_O_bonds": 0}, "structure_from_the_learned_potentials": {"cell_angstrom": [10.5, 10.5, 30.0], "elements": "O O Si Si Si O O O Si O O Si O O Si O Si O Si Si O O O O O Si O Si O O O O Si O Si Si O O Si O O O O Si O O O O O O Si O O Si O O O O O O Si O Si O Si Si O O O Si Si O O O O O O O Hf O O Hf O Hf O Hf Hf O Hf O Hf Hf O O Hf O O O Hf O O O O O O Hf O O Hf O O Hf O O Hf O Hf O Hf O Hf Hf Hf O Hf O Hf O O O Hf O O O O O O O O O Hf O O Hf O O O O O O O Ce Ce Y O Y O O Y O O Ce Ce Y O O", "tags": "1110001110011001101110100001111000000010001001111010111100111110101110002211112111212211122112112221222112211121111121111221221112121211221111121111111111111111111111", "positions_angstrom": [[5.212, 8.985, 10.859], [0.253, 10.343, 16.498], [10.198, 6.405, 10.346], [5.177, 0.056, 7.091], [10.236, 8.836, 7.477], [8.065, 0.122, 8.79], [0.942, 5.044, 13.425], [8.729, 2.848, 11.155], [2.735, 1.491, 13.989], [1.141, 4.42, 7.87], [4.697, 5.555, 5.91], [1.987, 4.31, 14.435], [7.351, 2.659, 18.57], [2.021, 5.082, 5.505], [1.091, 3.98, 6.304], [1.939, 6.289, 18.544], [4.571, 8.318, 16.445], [6.965, 6.523, 7.053], [8.873, 9.748, 9.862], [4.586, 4.113, 9.512], [1.023, 6.481, 9.407], [5.476, 10.496, 8.654], [8.712, 6.528, 9.55], [4.266, 1.364, 6.692], [8.49, 2.088, 7.061], [3.159, 6.142, 6.036], [2.283, 10.496, 5.72], [5.086, 10.495, 10.239], [10.343, 7.508, 11.512], [1.488, 2.209, 10.704], [1.428, 4.15, 15.972], [9.384, 10.019, 6.681], [2.674, 8.983, 6.234], [4.204, 9.258, 6.811], [2.622, 1.268, 6.704], [8.585, 3.684, 6.717], [8.774, 4.814, 7.898], [2.877, 6.382, 7.623], [2.674, 1.652, 9.715], [6.706, 0.15, 6.484], [2.934, 7.616, 5.352], [1.292, 8.655, 7.065], [8.209, 10.39, 15.555], [8.154, 0.487, 7.212], [1.854, 2.555, 6.125], [7.749, 8.702, 10.293], [3.887, 2.659, 9.268], [0.439, 8.864, 13.686], [5.549, 4.107, 10.774], [9.471, 7.399, 7.284], [5.755, 2.145, 14.317], [7.084, 4.106, 6.126], [3.206, 4.988, 9.718], [8.784, 2.244, 18.048], [6.156, 0.932, 11.012], [4.228, 2.073, 13.865], [10.009, 3.853, 5.871], [5.543, 4.683, 8.274], [4.688, 8.971, 14.949], [6.526, 6.776, 11.63], [6.621, 8.352, 11.411], [6.179, 5.345, 15.48], [9.198, 10.104, 16.784], [2.164, 1.002, 8.264], [4.602, 5.284, 15.817], [2.068, 5.464, 8.686], [9.268, 2.577, 16.55], [3.478, 0.395, 10.436], [1.888, 2.857, 13.579], [8.352, 6.4, 7.916], [6.032, 5.204, 6.8], [10.206, 9.215, 9.057], [9.322, 3.288, 23.003], [1.816, 10.148, 22.385], [3.606, 1.739, 17.904], [4.997, 3.584, 19.711], [3.119, 7.961, 20.887], [1.842, 3.565, 18.782], [3.259, 8.549, 22.833], [10.051, 2.76, 18.91], [7.616, 4.494, 21.017], [7.144, 9.586, 18.772], [9.901, 8.632, 24.648], [5.825, 3.699, 21.599], [1.847, 1.553, 24.31], [3.028, 1.512, 22.647], [6.746, 9.3, 14.693], [4.942, 5.653, 21.79], [0.17, 3.312, 12.028], [4.076, 3.33, 22.799], [8.634, 1.369, 22.799], [0.589, 0.06, 20.735], [0.309, 8.589, 20.326], [6.758, 4.704, 23.544], [5.864, 10.471, 21.683], [9.42, 5.512, 15.774], [9.713, 6.982, 22.762], [7.16, 7.695, 24.575], [5.884, 6.568, 23.623], [10.16, 4.915, 10.958], [9.827, 10.123, 22.508], [1.452, 3.504, 22.51], [1.928, 8.6, 24.463], [6.691, 1.945, 22.074], [8.553, 5.185, 13.178], [0.573, 6.875, 24.223], [1.67, 6.764, 22.524], [9.85, 1.66, 21.137], [8.407, 5.852, 19.691], [2.444, 5.0, 20.793], [1.839, 4.979, 24.533], [3.812, 0.032, 18.945], [7.138, 9.146, 12.731], [5.771, 0.521, 18.139], [0.656, 5.853, 16.971], [5.288, 9.23, 19.846], [8.667, 5.192, 22.764], [8.688, 8.752, 17.533], [0.722, 3.373, 20.534], [3.539, 4.82, 14.615], [1.333, 6.942, 20.406], [2.97, 5.125, 22.824], [0.459, 3.337, 24.204], [6.085, 2.558, 15.847], [8.329, 8.491, 23.17], [9.843, 1.372, 24.491], [5.474, 7.315, 20.536], [10.168, 5.253, 20.824], [8.753, 0.563, 18.107], [7.326, 10.285, 23.167], [3.514, 4.869, 19.007], [9.863, 5.162, 24.544], [7.576, 10.156, 20.572], [5.344, 8.34, 22.386], [7.375, 6.92, 22.041], [1.881, 1.717, 20.971], [3.889, 6.715, 23.885], [4.255, 10.472, 23.071], [1.708, 0.212, 18.946], [4.34, 0.96, 20.739], [5.519, 2.557, 17.828], [7.432, 5.166, 18.148], [9.772, 6.356, 18.326], [0.635, 10.222, 24.097], [3.497, 9.155, 17.312], [4.329, 4.299, 17.127], [9.595, 2.413, 13.468], [8.028, 7.713, 14.862], [7.261, 7.523, 19.459], [6.366, 0.694, 13.985], [6.142, 8.469, 16.915], [7.873, 1.256, 12.268], [7.728, 6.674, 16.732], [8.337, 3.716, 14.925], [6.725, 3.086, 13.372], [9.978, 6.873, 13.883], [9.528, 10.473, 11.157], [4.672, 6.423, 19.045], [0.935, 9.521, 11.818], [2.383, 1.132, 15.531], [2.296, 0.18, 13.186], [1.413, 1.942, 17.387], [7.434, 4.828, 11.514], [1.789, 9.362, 15.299], [4.086, 6.773, 16.266], [1.01, 7.269, 15.726]]}, "structure_after_r2SCAN": {"cell_angstrom": [10.5, 10.5, 30.0], "elements": "O O Si Si Si O O O Si O O Si O O Si O Si O Si Si O O O O O Si O Si O O O O Si O Si Si O O Si O O O O Si O O O O O O Si O O Si O O O O O O Si O Si O Si Si O O O Si Si O O O O O O O Hf O O Hf O Hf O Hf Hf O Hf O Hf Hf O O Hf O O O Hf O O O O O O Hf O O Hf O O Hf O O Hf O Hf O Hf O Hf Hf Hf O Hf O Hf O O O Hf O O O O O O O O O Hf O O Hf O O O O O O O Ce Ce Y O Y O O Y O O Ce Ce Y O O", "tags": "1110001110011001101110100001111000000010001001111010111100111110101110002211112111212211122112112221222112211121111121111221221112121211221111121111111111111111111111", "positions_angstrom": [[5.182, 8.917, 10.777], [0.141, 10.069, 16.49], [10.174, 6.293, 10.323], [5.177, 0.056, 7.091], [10.236, 8.836, 7.477], [8.065, 0.122, 8.79], [0.85, 4.833, 13.338], [8.679, 2.727, 11.131], [2.646, 1.27, 13.931], [1.141, 4.42, 7.87], [4.697, 5.555, 5.91], [1.886, 4.088, 14.348], [7.267, 2.395, 18.542], [2.021, 5.082, 5.505], [1.091, 3.98, 6.304], [1.809, 6.118, 18.452], [4.452, 8.112, 16.313], [6.965, 6.523, 7.053], [8.85, 9.713, 9.838], [4.558, 4.1, 9.488], [1.01, 6.467, 9.412], [5.476, 10.496, 8.654], [8.7, 6.493, 9.542], [4.266, 1.364, 6.692], [8.49, 2.088, 7.061], [3.159, 6.142, 6.036], [2.283, 10.496, 5.72], [5.064, 10.455, 10.226], [10.266, 7.338, 11.541], [1.458, 2.184, 10.668], [1.3, 3.917, 15.864], [9.384, 10.019, 6.681], [2.674, 8.983, 6.234], [4.204, 9.258, 6.811], [2.622, 1.268, 6.704], [8.585, 3.684, 6.717], [8.774, 4.814, 7.898], [2.877, 6.382, 7.623], [2.664, 1.642, 9.706], [6.706, 0.15, 6.484], [2.934, 7.616, 5.352], [1.292, 8.655, 7.065], [8.172, 10.088, 15.398], [8.154, 0.487, 7.212], [1.854, 2.555, 6.125], [7.718, 8.651, 10.194], [3.839, 2.671, 9.21], [0.319, 8.693, 13.702], [5.498, 4.023, 10.766], [9.471, 7.399, 7.284], [5.671, 1.944, 14.303], [7.084, 4.106, 6.126], [3.209, 5.006, 9.719], [8.66, 1.918, 17.97], [6.13, 0.869, 11.023], [4.134, 1.883, 13.879], [10.009, 3.853, 5.871], [5.543, 4.683, 8.274], [4.567, 8.722, 14.8], [6.501, 6.675, 11.493], [6.59, 8.254, 11.299], [6.038, 5.137, 15.371], [9.079, 9.794, 16.684], [2.164, 1.002, 8.264], [4.469, 5.072, 15.73], [2.068, 5.464, 8.686], [9.158, 2.342, 16.5], [3.486, 0.406, 10.424], [1.794, 2.631, 13.515], [8.352, 6.4, 7.916], [6.032, 5.204, 6.8], [10.206, 9.215, 9.057], [9.121, 3.052, 22.898], [1.615, 9.913, 22.28], [3.455, 1.575, 17.87], [4.832, 3.364, 19.624], [2.93, 7.728, 20.784], [1.558, 3.485, 18.587], [3.058, 8.313, 22.728], [10.0, 2.234, 18.834], [7.407, 4.255, 20.918], [6.976, 9.321, 18.668], [9.7, 8.397, 24.543], [5.637, 3.466, 21.534], [1.646, 1.318, 24.205], [2.827, 1.276, 22.542], [6.637, 9.058, 14.587], [4.742, 5.424, 21.693], [0.072, 3.187, 11.972], [3.875, 3.095, 22.694], [8.432, 1.134, 22.694], [0.4, -0.15, 20.636], [0.144, 8.378, 20.223], [6.556, 4.469, 23.439], [5.678, 10.226, 21.594], [9.299, 5.292, 15.707], [9.512, 6.747, 22.657], [6.958, 7.46, 24.47], [5.683, 6.333, 23.518], [10.14, 4.777, 10.842], [9.626, 9.888, 22.403], [1.25, 3.269, 22.405], [1.727, 8.364, 24.358], [6.491, 1.699, 21.962], [8.542, 4.945, 13.087], [0.372, 6.639, 24.118], [1.469, 6.528, 22.42], [9.675, 1.441, 21.086], [8.204, 5.58, 19.586], [2.256, 4.751, 20.677], [1.638, 4.744, 24.428], [3.66, -0.182, 18.86], [7.097, 9.027, 12.634], [5.623, 0.319, 18.066], [0.527, 5.58, 16.928], [5.111, 8.986, 19.723], [8.465, 4.956, 22.659], [8.554, 8.446, 17.422], [0.549, 3.153, 20.44], [3.419, 4.63, 14.517], [1.145, 6.722, 20.299], [2.769, 4.889, 22.719], [0.258, 3.101, 24.099], [6.019, 2.368, 15.826], [8.128, 8.256, 23.065], [9.642, 1.136, 24.386], [5.285, 7.076, 20.436], [9.957, 4.971, 20.731], [8.53, 0.255, 17.955], [7.125, 10.05, 23.062], [3.341, 4.638, 18.899], [9.662, 4.927, 24.439], [7.404, 9.873, 20.478], [5.142, 8.104, 22.281], [7.168, 6.691, 21.922], [1.709, 1.507, 20.831], [3.688, 6.48, 23.78], [4.053, 10.237, 22.966], [1.589, -0.032, 18.852], [4.155, 0.718, 20.64], [5.414, 2.35, 17.8], [7.267, 4.877, 18.026], [9.622, 6.055, 18.273], [0.434, 9.986, 23.992], [3.38, 8.967, 17.166], [4.184, 4.081, 17.027], [9.499, 2.221, 13.439], [7.873, 7.445, 14.732], [7.07, 7.25, 19.313], [6.264, 0.486, 13.988], [6.014, 8.288, 16.789], [7.826, 1.097, 12.308], [7.556, 6.427, 16.637], [8.255, 3.505, 14.882], [6.642, 2.875, 13.351], [9.882, 6.678, 13.87], [9.481, 10.372, 11.178], [4.497, 6.185, 18.937], [0.835, 9.324, 11.836], [2.252, 0.884, 15.455], [2.253, -0.025, 13.083], [1.284, 1.711, 17.312], [7.411, 4.702, 11.416], [1.69, 9.113, 15.303], [3.973, 6.564, 16.188], [0.887, 7.011, 15.691]]}, "run_times": ["melt and quench of 2 cells with the learned potential PET-MAD, 64 runs (166 atoms): 2,122 to 6,489 s each on 4 vCPUs (AMD EPYC, Intel Xeon).", "r²SCAN relaxation, 128 runs (166 atoms): 437 to 18,633 s each on 16 vCPUs (AMD EPYC, Intel Xeon).", "HSE06 single point, 4 runs (166 atoms): 492 to 839 s each on 16 vCPUs (AMD EPYC)."]}